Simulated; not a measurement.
{"formula": "CsAuBr6", "space_group": "P-1", "property": "electric field gradients and quadrupole couplings", "method": {"name": "r²SCAN+rVV10", "program": "dft", "known_error": "These runs use's own PAW data, which differ from the ground state's."}, "notes": ["The gradients are for atoms at rest. Vzz is the tensor's principal value of largest size. A coupling is the size of eQVzz/h, for the isotope's tabulated quadrupole moment Q (Stone, IAEA, INDC(NDS)-0833, 2021). A site's number counts its element's sites in the structure's order.", "Spin–orbit coupling is left out, which can move the gradients at and beside Au. In our tests it moved some heavy elements' by next to nothing, and Bi's in Bi₂Se₃ by over half.", "The remaining notes are on the crystal's structure and ground state.", "In our tests on compounds of Rh, Ir, Pd, Pt or Au with oxygen or a halogen, the gap in r²SCAN+rVV10 was typically 30 to 50% narrower than HSE06's, which may itself be too wide."], "structure": {"cell": {"a": 4.789, "b": 7.175, "c": 8.735, "alpha": 98.31, "beta": 91.5, "gamma": 113.99}, "sites": [["Cs", "1a", 0, 0, 0], ["Au", "1f", 0.5, 0, 0.5], ["Br", "2i", 0.2064, 0.5816, 0.1046], ["Br", "2i", 0.2998, 0.2358, 0.638], ["Br", "2i", 0.347, 0.7783, 0.6983]], "relaxed_in": "r²SCAN+rVV10", "starting_structure": "a guess, made by putting other elements into another crystal's structure, and relaxing or resizing it with learned potentials"}, "values": {"sites": {"Cs": {"Vzz_1e21_V_per_m2": -4.74, "asymmetry": 0.28, "isotope": "133Cs", "quadrupole_coupling_size_MHz": 0.393, "highest_NQR_line_MHz": 0.084}, "Au": {"Vzz_1e21_V_per_m2": -4.74, "asymmetry": 0.17, "Vzz_axis": "towards a neighbouring Br", "isotope": "197Au", "quadrupole_coupling_size_MHz": 62.7, "highest_NQR_line_MHz": 31.5}, "Br1": {"Vzz_1e21_V_per_m2": 89.5, "asymmetry": 0.04, "isotope": "79Br", "quadrupole_coupling_size_MHz": 668, "highest_NQR_line_MHz": 334}, "Br2": {"Vzz_1e21_V_per_m2": 52.1, "asymmetry": 0.61, "isotope": "79Br", "quadrupole_coupling_size_MHz": 389, "highest_NQR_line_MHz": 206}, "Br3": {"Vzz_1e21_V_per_m2": 59.9, "asymmetry": 0.1, "isotope": "79Br", "quadrupole_coupling_size_MHz": 447, "highest_NQR_line_MHz": 224}}}, "ground_state": {"method": "r²SCAN+rVV10", "program": "dft", "energy_above_hull_meV_per_atom": 4, "magnetic_order": "none"}, "notes_on_the_results": {"notes": ["By Löwdin's projections in the DFT code, Au's d orbitals hold 9.36 electrons, and dxy + dx²−y² − (dxz + dyz)/2 − dz² is +0.24, with z along the axis of Vzz. These counts move charge from anions to cations, so they compare only between sites with like neighbours, and to about 0.03 electron. A positive imbalance makes Vzz more positive, but uneven p orbitals, which aren't counted, often outweigh it.", "The gradient at Au is less sure than the known error says. Those of linear gold(I) were 11 to 38% too small, and those of square-planar gold(III) up to 1.9 mm/s off, most of all where the measured one is near zero."]}, "run_times": {"this_property": ["r²SCAN+rVV10 single point with electric field gradients (8 atoms, 160 k-points): 18 s on 4 vCPUs (Intel Xeon).", "r²SCAN+rVV10 single point (8 atoms, 160 k-points): 9 s on 16 vCPUs (Intel Xeon).", "Together these used 3.6 vCPU-minutes."]}}